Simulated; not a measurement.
{"formula": "Rh3Zn3Sb", "space_group": "R-3m", "property": "relaxed structure and formation energy", "method": {"name": "r²SCAN", "program": "dft", "known_error": "On alloys and other crystals with few anions or none in our tests, it missed measured formation enthalpies by 0.05 eV per atom and volumes by 1.5% on average. Its competing phases and elements may have used any of our builds. Put on one zero, their energies agreed within 0.13 meV per atom in nine of ten, but about one magnetic run in fifty ended in another state."}, "notes": ["A learned potential took the relaxation's first steps, and DFT finished it. No distortion of lower symmetry was looked for, except any that an order of spins or orbitals brings, so the crystal may be unstable against one.", "The values with spin–orbit coupling rest on a further run, with no atom moved. All the others leave it out.", "The hull is built from a list of measured and predicted phases of these elements, in the same method. Most of those were relaxed by a learned potential and then loosely by DFT, which in a few left the potential's cell as it was.", "In our tests the cohesive energies of 22 transition metals missed by 0.4 eV per atom on average, and a compound carries its elements' errors in proportion.", "The states at the Fermi level are averaged over about 0.1 eV.", "The formation energy is relative to fcc Rh, hcp Zn and rhombohedral Sb.", "Our list of phases has no other structure of this formula, so none was compared."], "values": {"formation_energy_eV_per_atom": -0.414, "energy_above_hull_meV_per_atom": 70, "cohesive_energy_eV_per_atom": 3.74, "band_gap_eV": 0.0, "states_at_fermi_level_per_eV_per_atom": 0.49, "unenhanced_sommerfeld_coefficient_mJ_per_K2_per_mol_of_atoms": 1.15, "density_g_per_cm3": 9.46, "volume_Å3_per_atom": 15.72, "magnetic_order": "none", "formation_energy_with_spin_orbit_eV_per_atom": -0.41, "band_gap_with_spin_orbit_eV": 0.0, "states_at_fermi_level_with_spin_orbit_per_eV_per_atom": 0.47, "dimensions_of_bonding": 3, "is_polar": false, "nearest_neighbours_Å": {"Rh–Zn": 2.6, "Rh–Sb": 2.62}, "neighbours": {"Rh": "6 Zn (2 at 2.60 and 4 at 2.62 Å), 2 Sb at 2.62 Å and 4 Rh at 3.02 Å [distorted cuboctahedron]", "Zn": "6 Rh (2 at 2.60 and 4 at 2.62 Å), 4 Zn at 3.02 Å and 2 Sb at 3.02 Å", "Sb": "6 Rh at 2.62 Å and 6 Zn at 3.02 Å"}, "lowest_mixture_of_other_formulas": [{"formula": "Rh6Zn5Sb", "space_group": "Immm", "share_of_atoms": 0.637, "formation_energy_eV_per_atom": -0.505, "structure_is_from": "Alexandria"}, {"formula": "Rh2Zn5", "space_group": "Pbam", "share_of_atoms": 0.229, "formation_energy_eV_per_atom": -0.411, "structure_is_by_analogy": true}, {"formula": "RhSb2", "space_group": "P2_1/c", "share_of_atoms": 0.135, "formation_energy_eV_per_atom": -0.505, "structure_is_from": "the Materials Project"}], "energy_above_that_mixture_meV_per_atom": 70}, "structure": {"cell": {"a": 8.561, "c": 5.2}, "sites": [["Rh", "9d", 0.5, 0, 0.5], ["Zn", "9e", 0.5, 0, 0], ["Sb", "3a", 0, 0, 0]], "relaxed_in": "r²SCAN", "before_relaxation": {"source": "a calculated one from the Alexandria database", "space_group": "R-3m", "cell": {"a": 8.656, "c": 5.26}, "sites": [["Rh", "9d", 0.5, 0, 0.5], ["Zn", "9e", 0.5, 0, 0], ["Sb", "3a", 0, 0, 0]]}}, "notes_on_the_results": {"notes": ["No lower state came from starting with parallel or opposed spins."]}, "run_times": {"relaxation_and_ground_state": ["The learned potential PET-MAD, first guess at the structure, which DFT may not use (7 atoms): 15 s on 4 vCPUs (AMD EPYC).", "r²SCAN single point, 9 runs: from 7 s (7 atoms, 256 k-points, light settings) to 22 s (7 atoms, 7×7×7 k-mesh, spin-polarised, light settings) on 4 vCPUs (AMD EPYC), summing to 1.8 min.", "r²SCAN single point, 3 runs (14 atoms, 128 k-points, spin-polarised, light settings): 7 to 15 s each on 16 vCPUs (AMD EPYC), summing to 36 s.", "r²SCAN relaxation (7 atoms, 7×7×7 k-mesh, 6 steps): 15 s on 4 vCPUs (AMD EPYC).", "r²SCAN single point with band energies (7 atoms, 8×8×8 k-mesh, bands at 249 k-points): 9 s on 16 vCPUs (AMD EPYC).", "r²SCAN single point with density of states (7 atoms, 6×6×6 k-mesh, 12×12×12 k-mesh for the density of states): 18 s on 4 vCPUs (AMD EPYC).", "r²SCAN+SOC single point with density of states (7 atoms, 6×6×6 k-mesh, 12×12×12 k-mesh for the density of states): 15 s on 16 vCPUs (AMD EPYC).", "Together these used 27 vCPU-minutes."]}}